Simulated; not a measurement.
{"formula": "Zr5Ir3", "space_group": "P6_3/mcm", "property": "electron–phonon coupling and superconductivity", "method": {"name": "Harmonic phonons and their coupling to the electrons by linear response in r²SCAN, without spin–orbit coupling, and then the isotropic Eliashberg equations, with an assumed μ* of 0.13, the conventional value (arXiv:cond-mat/9604124), which we take at the phonons' root mean square energy", "program": "dft", "known_error": "In our tests on 39 superconductors it gave 0.3 to 5.5 times the measured transition temperature, and typically 1.3 times, on 20 its λ was typically 1.5 times the value inferred from experiment, and a few metals that hardly superconduct, or don't, got transitions of up to 12 K."}, "notes": ["The mesh of phonons stands for a supercell 11 Å wide. The electrons' smearing of 0.4 eV, with which the phonons were calculated, can hide a weak charge-density wave. For the sums over the Fermi surface, the phonons and their coupling were interpolated onto a much denser mesh.", "Spin–orbit coupling is left out, which may matter with Ir.", "Our own script gets the gap at 0 K, which is Δ and not 2Δ, from the isotropic transition by Mitrović's fit, the coherence length from that gap, and the penetration depth from λ and the plasma energy, as means over directions for a crystal without defects.", "The remaining notes are on the crystal's structure and ground state.", "A real form can lie above another if it is made at high pressure or temperature. DFT can also misrank two forms, as r²SCAN puts rutile above anatase, and hcp Co above bcc."], "caution": "Some of these results are doubtful; see the notes after them.", "values": {"electron_phonon_coupling_lambda": 0.73, "lambda_by_the_element_that_moves": {"Zr": 0.38, "Ir": 0.35}, "three_lowest_branches_share_of_lambda_percent": 18, "most_strongly_coupled_share_of_the_zone_that_gives_half_of_lambda_percent": 47, "superconducting_temperature_K": 3.8, "superconducting_temperature_at_other_mu_star_K": {"0.10": 5.0, "0.16": 2.7}, "superconducting_temperature_anisotropic_K": 4.3, "superconducting_temperature_by_mcmillans_formula_K": 4.1, "superconducting_temperature_by_allen_and_dynes_formula_K": 4.2, "superconducting_gap_meV": 0.59, "gap_spread_percent": 59, "london_penetration_depth_nm": 96, "coherence_length_nm": 53, "sommerfeld_coefficient_with_phonon_enhancement_mJ_per_K2_per_mol_of_formula_units": 27, "states_of_both_spins_at_fermi_level_per_eV_per_atom": 0.83, "plasma_energy_eV": 2.7, "root_mean_square_fermi_speed_1e6_m_per_s": 0.26, "coupling_weighted_logarithmic_mean_phonon_energy_meV": 12, "coupling_weighted_root_mean_square_phonon_energy_meV": 14, "lambda_times_mean_square_phonon_energy_meV2": 150, "phonon_energy_below_which_half_of_lambda_lies_meV": 13, "highest_phonon_energy_meV": 35}, "structure": {"cell": {"a": 8.039, "c": 5.52}, "sites": [["Zr", "4d", "1/3", "2/3", 0], ["Zr", "6g", 0.2427, 0, 0.25], ["Ir", "6g", 0.6024, 0, 0.25]], "relaxed_in": "r²SCAN", "starting_structure": "a calculated one from the Materials Project"}, "ground_state": {"method": "r²SCAN", "program": "dft", "energy_above_hull_meV_per_atom": 10, "magnetic_order": "none"}, "notes_on_the_results": {"notes": ["The anisotropic transition temperature is from equations that let the gap vary over the Fermi surface, and follow the density of states away from the Fermi level. At a quarter of that temperature, the middle 90% of the states at the Fermi level have gaps of 0.48 to 0.85 meV, a spread of 59% of their mean.", "With an eighth of the points on the mesh for the Fermi surface, λ comes out 4% lower, and the transition 0.4 K lower. The full mesh's density of states is within 3% of the converged one. The phonons' own mesh wasn't refined.", "The remaining notes are on the crystal's structure and ground state.", "The crystal lies 10 meV per atom above another structure of this formula, one from the Materials Project in space group P6_122."]}, "run_times": {"this_property": ["r²SCAN single point, 2 runs (16 atoms): 13 s (36 k-points) and 37 s (324 k-points) on 4 vCPUs (Intel Xeon).", "r²SCAN relaxation (16 atoms, 175 k-points, 2 steps): 8 s on 16 vCPUs (AMD EPYC).", "r²SCAN DFPT electron–phonon coupling with its ground state, Boltzmann resistivity and Eliashberg equations (16 atoms, 6×6×6 k-mesh, 2×2×2 q-mesh, 16×16×16 fine k- and q-mesh): 22 min on 60 vCPUs (Intel Xeon).", "Together these used 22 vCPU-hours."]}}